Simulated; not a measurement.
{"formula": "Mg8InBi6", "space_group": "R-3", "property": "plasma frequency and Fermi velocity", "method": {"name": "r²SCAN+rVV10", "program": "The DFT code and BoltzTraP2 26.3.1", "known_error": "In our tests on 28 metals, its plasma frequencies missed the measured ones by 13% in the median and were mostly too high, most of all in the magnets Fe and FeSn, at 1.7 and 2.6 times the measured."}, "notes": ["BoltzTraP2 interpolated the bands from 294 irreducible k-points. The sums over the Fermi surface are at 300 K, without spin–orbit coupling. The plasma frequency is Drude's, unscreened. All electrons are taken to have one mean free path λ, which isn't calculated. Correlations that make electrons heavier are left out."], "structure": {"cell": {"a": 8.118, "c": 22.272}, "sites": [["Mg", "6c", 0, 0, 0.3349], ["Mg", "18f", 0.0052, 0.3245, 0.1237], ["In", "3a", 0, 0, 0], ["Bi", "18f", 0.0046, 0.3467, 0.9249]], "relaxed_in": "r²SCAN+rVV10", "starting_structure": "a calculated one from the Alexandria database"}, "values": {"plasma_frequency_eV": 1.94, "rms_fermi_velocity_1e5_m_per_s": 3.85, "resistivity_times_mean_free_path_1e-16_ohm_m2": 53.8, "lowest_plasma_frequency_eV": 1.44, "highest_plasma_frequency_eV": 2.14, "resistivity_times_mean_free_path_along_best_axis_1e-16_ohm_m2": 44.3, "resistivity_times_mean_free_path_along_worst_axis_1e-16_ohm_m2": 94.5}, "ground_state": {"method": "r²SCAN+rVV10", "program": "dft", "energy_above_hull_meV_per_atom": 30, "magnetic_order": "none"}, "notes_on_the_results": {"notes": ["The plasma frequency is 2.14 eV in the ab plane and 1.44 along c, with a root mean square of 1.94. On their own k-mesh, these sums have 0.27 states per eV and atom at the Fermi level.", "The resistivity times λ is 44.3 × 10⁻¹⁶ Ω m² in the ab plane and 94.5 along c, with a harmonic mean of 53.8.", "The remaining notes are on the crystal's structure and ground state.", "The ground state's Fermi level lies about 0.5 eV below a gap of about 0.5 eV, with 1 hole between them for every 15 atoms.", "Spin–orbit coupling takes the ground state's density of states at the Fermi level from 0.28 to 0.35 per eV per atom."]}, "run_times": {"this_property": ["r²SCAN+rVV10 single point with band energies, 5 runs (15 atoms, 5×5×5 k-mesh): from 16 s (bands at 40 k-points) to 44 s (bands at 320 k-points) on 16 vCPUs (Intel Xeon), summing to 2.5 min.", "BoltzTraP2, band interpolation and Boltzmann transport, 3 runs (15 atoms, 4 bands): from 2 s (40 irreducible k-points) to 2 s (294 irreducible k-points) on 4 vCPUs (AMD EPYC), summing to 6 s.", "Together these used 41 vCPU-minutes."]}}